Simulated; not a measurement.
{"title": "Dissociative adsorption, on bare monoclinic HfO₂(-111): MoCl₅ dissociates at its bond to Cl", "sort": "dissociative adsorption", "process": "Steps of this sort occur in chemical vapour and atomic layer deposition. These molecules and this surface are one of many combinations that were calculated for comparison, and need not be a working process.", "equation": "MoCl₅ → MoCl₄* + Cl*", "notation": "A star marks what is bound to the surface.", "surface": "bare monoclinic HfO₂(-111)", "molecules": ["MoCl₅, molybdenum pentachloride"], "series": [{"series": "on several surfaces: MoCl₅ dissociates at its bond to Cl", "what_changes": "the surface", "here": "bare monoclinic HfO₂(-111)"}, {"series": "on bare monoclinic HfO₂(-111): MCl₅ dissociates at its bond to Cl", "what_changes": "the central atom M", "here": "Mo"}, {"series": "on bare monoclinic HfO₂(-111): a precursor of Mo dissociates at its bond to Cl", "what_changes": "the rest of the precursor", "here": "MoCl₅"}], "method": {"slab": "The slab was cut from the bulk crystal, with 3 trilayers, of which the lowest is held. Its back is bare and relaxed. The cell has r²SCAN+rVV10's own lattice constants. For this record DFT relaxed all but the 36 held atoms of the slab's 108 (Hf₃₆O₇₂), in a periodic cell of 11.87 by 12.09 Å at 114° (1.31 nm²) that is 25 Å high.", "dft": "Plane-wave PAW DFT in our DFT code, with a cutoff of 540 eV (around which the plane waves fade out), the Γ point alone, Gaussian smearing of 0.01 eV and a dipole correction. Each gas is one molecule in a box, at the same cutoff. Structures were converged on r²SCAN+rVV10's own forces, to 0.03 eV/Å unless a doubt says otherwise, by our optimiser, in which a learned potential only chooses the next point. Each energy is then a single point with a search for lower electronic states, magnetic ones included. The values in HSE06-D3(BJ), rev-vdW-DF2, RPBE and ωB97M-V are such single points on r²SCAN+rVV10's structures, and not those methods' own minima or saddles. RPBE has no dispersion term, so can put a state that dispersion binds, as it does a large adsorbed molecule, far too high.", "search": "Paths were searched with the potential PET-MAD (PET-MAD-S 1.6, learned from r²SCAN without spin), with D3(BJ) added. From 16 choices of reacting atoms it relaxed 213 poses with the bonds half made, tried to climb from 34 of them to saddles, and drove the bonds from 20 other starts, and found 24 paths, repeats included. The choices were of these sorts: with the molecule's Mo brought to an O atom bonded to two Hf, and its Cl to a Hf atom bonded to six O, across the bond between those; with the molecule's Mo brought to an O atom bonded to two Hf, and its Cl to a Hf atom bonded to six O; with the molecule's Mo brought to an O atom bonded to three Hf, and its Cl to a Hf atom bonded to six O, across the bond between those; with the molecule's Mo brought to an O atom bonded to three Hf, and its Cl to a Hf atom bonded to six O; with the molecule's Mo brought to an O atom bonded to four Hf, and its Cl to a Hf atom bonded to six O; with the molecule's Mo brought to an O atom bonded to four Hf, and its Cl to a Hf atom bonded to six O, across the bond between those. A second learned potential made 148 further searches for saddles and relaxed 200 poses of the adsorbed gas. 5 of the lowest paths were then tried in DFT. The record gives one that runs downhill from the gas if there is one, and otherwise the lowest, preferring those without side reactions. Each saddle has a negative curvature in DFT, and was followed down on both sides. A lower path, or another reaction altogether, may exist. Any barrier between the gas and the path's start wasn't searched for in DFT.", "zero_point_terms": "They are harmonic, from the vibrations of 14 atoms at and around the reacting bonds, with all the others held. Each is for r²SCAN+rVV10's own states, and needn't suit a method whose value is between others."}, "known_errors": ["This sort of step missed our check against measurements. Against 2 measured activation energies of water's and methanol's sticking on Si(001), with zero-point terms added, r²SCAN+rVV10 was off by 0.45 eV on average (123% of their mean size), and too low in each. On the same structures the error was 0.27 eV (74%) in HSE06-D3(BJ), 0.33 eV (92%) in rev-vdW-DF2, 0.15 eV (40%) in RPBE. An apparent activation energy of sticking is only a rough measure of the saddle's energy from the gas. No precursor was checked.", "In 97 random steps of this kind, searched with one potential, a second search with twice the tries found a path more than 0.1 eV lower, or one with no barrier, in 16, where barriers averaged 0.9 eV. Three slower ones hadn't ended, and neither search can find a mechanism that wasn't among its routes.", "On our structures, mostly of non-metals, VASP's single points repeated 133 of r²SCAN+rVV10's barriers to 0.008 eV on average (1% of their mean size), and 159 reaction energies to 0.012 eV (1%). A finer k-mesh moved such values by under 0.01 eV on average (under 1%), and by 0.17 eV at most.", "Energies are electronic ones, extrapolated to no smearing, with no zero-point, thermal or entropy terms and no spin–orbit coupling. They hold for this slab and coverage, and the slab's size wasn't varied for this case."], "reacting_bonds": {"site_and_mechanism": "with the molecule's Mo brought to an O atom bonded to two Hf, and its Cl to a Hf atom bonded to six O, across the bond between those", "bonds_to_form": ["Mo109–O107", "Cl111–Hf97"], "bonds_to_break": ["Mo109–Cl111"], "bonds_free_to_break_or_stay": ["O107–Hf97"]}, "outcome": "One saddle was found on the path.", "values": [{"quantity": "barrier", "definition": "The energy of the saddle less that of the adsorbed complex. The path itself starts 0.07 eV above the latter, and no barrier between those two was calculated.", "eV": {"r²SCAN+rVV10": 0.3, "HSE06-D3(BJ)": 0.16, "rev-vdW-DF2": 0.32, "RPBE": 0.25, "ωB97M-V": 0.3}, "agreement": "The slab's 4 methods with dispersion span 0.16 eV, or 53% of r²SCAN+rVV10's value.", "zero_point_term_to_add_eV": {"r²SCAN+rVV10": 0.0}}, {"quantity": "saddle's energy from the gas", "definition": "The energy of the saddle less that of the reactants apart. It's negative where the saddle lies below the gas's level.", "eV": {"r²SCAN+rVV10": -3.28, "HSE06-D3(BJ)": -3.65, "rev-vdW-DF2": -2.7, "RPBE": -1.02, "ωB97M-V": -3.54}, "agreement": "The slab's 4 methods with dispersion agree on the sign, and span 0.95 eV, or 29% of r²SCAN+rVV10's value. RPBE, without dispersion, has the same sign as r²SCAN+rVV10.", "zero_point_term_to_add_eV": {"r²SCAN+rVV10": 0.03}}, {"quantity": "reverse barrier", "definition": "The energy of the saddle less that of the path's end.", "eV": {"r²SCAN+rVV10": 0.55, "HSE06-D3(BJ)": 0.47, "rev-vdW-DF2": 0.46, "RPBE": 0.22, "ωB97M-V": 0.57}, "agreement": "The slab's 4 methods with dispersion span 0.11 eV, or 20% of r²SCAN+rVV10's value.", "zero_point_term_to_add_eV": {"r²SCAN+rVV10": -0.01}}, {"quantity": "adsorption energy", "definition": "The energy of the adsorbed complex less that of the reactants apart. It's negative where the gas binds, before it reacts. Only places near the reacting sites were searched.", "eV": {"r²SCAN+rVV10": -3.59, "HSE06-D3(BJ)": -3.81, "rev-vdW-DF2": -3.02, "RPBE": -1.28, "ωB97M-V": -3.83}, "agreement": "The slab's 4 methods with dispersion agree on the sign, and span 0.81 eV, or 23% of r²SCAN+rVV10's value. RPBE, without dispersion, has the same sign as r²SCAN+rVV10.", "zero_point_term_to_add_eV": {"r²SCAN+rVV10": 0.03}}, {"quantity": "reaction energy", "definition": "The energy of the path's end less that of the reactants apart. It's negative where the step releases energy. The product is the minimum in which this path ends, and may not be the lowest.", "eV": {"r²SCAN+rVV10": -3.83, "HSE06-D3(BJ)": -4.12, "rev-vdW-DF2": -3.16, "RPBE": -1.24, "ωB97M-V": -4.11}, "agreement": "The slab's 4 methods with dispersion agree on the sign, and span 0.96 eV, or 25% of r²SCAN+rVV10's value. RPBE, without dispersion, has the same sign as r²SCAN+rVV10.", "zero_point_term_to_add_eV": {"r²SCAN+rVV10": 0.04}}], "rate_constants": {"about": "log₁₀ of rates in s⁻¹ over one saddle at one site, by harmonic transition-state theory. Each takes its method's energies, and r²SCAN+rVV10's quantum vibrations of the atoms that the zero-point terms cover, with those under 50 cm⁻¹ raised to that. The spread is that of the methods with dispersion. It isn't the whole error, since tunnelling, other paths, anharmonic motion and the other atoms' entropy are left out. None is given where a barrier is too low for the theory, or from a molecule that the method binds by under 3kT. They haven't been checked against measurements, and aren't rates of growth or etching.", "tables": [{"of": "From the adsorbed complex over the saddle. The molecule can desorb instead, so this doesn't rank gases by how readily they react.", "rates": [{"celsius": 100, "log10_per_second": {"r²SCAN+rVV10": 8.3, "HSE06-D3(BJ)": 10.3, "rev-vdW-DF2": 8.1, "RPBE": 9.0, "ωB97M-V": 8.4}, "spread_in_decades": 2.2}, {"celsius": 200, "log10_per_second": {"r²SCAN+rVV10": 9.2, "HSE06-D3(BJ)": 10.8, "rev-vdW-DF2": 9.0, "RPBE": 9.7, "ωB97M-V": 9.3}, "spread_in_decades": 1.8}, {"celsius": 300, "log10_per_second": {"r²SCAN+rVV10": 9.7, "HSE06-D3(BJ)": 11.0, "rev-vdW-DF2": 9.6, "RPBE": 10.2, "ωB97M-V": 9.8}, "spread_in_decades": 1.4}, {"celsius": 400, "log10_per_second": {"r²SCAN+rVV10": 10.1, "HSE06-D3(BJ)": 11.3, "rev-vdW-DF2": 10.0, "RPBE": 10.5, "ωB97M-V": 10.2}, "spread_in_decades": 1.3}]}, {"of": "Backwards from the path's end over the saddle.", "rates": [{"celsius": 100, "log10_per_second": {"r²SCAN+rVV10": 5.3, "HSE06-D3(BJ)": 6.4, "rev-vdW-DF2": 6.5, "RPBE": 9.8, "ωB97M-V": 5.0}, "spread_in_decades": 1.5}, {"celsius": 200, "log10_per_second": {"r²SCAN+rVV10": 6.9, "HSE06-D3(BJ)": 7.7, "rev-vdW-DF2": 7.8, "RPBE": 10.4, "ωB97M-V": 6.6}, "spread_in_decades": 1.2}, {"celsius": 300, "log10_per_second": {"r²SCAN+rVV10": 7.9, "HSE06-D3(BJ)": 8.6, "rev-vdW-DF2": 8.7, "RPBE": 10.8, "ωB97M-V": 7.7}, "spread_in_decades": 1.0}, {"celsius": 400, "log10_per_second": {"r²SCAN+rVV10": 8.6, "HSE06-D3(BJ)": 9.2, "rev-vdW-DF2": 9.3, "RPBE": 11.1, "ωB97M-V": 8.4}, "spread_in_decades": 0.9}]}]}, "notes": ["A separate search over sites and conformers found no product of this equation alone that lies more than 0.05 eV below this path's.", "HSE06-D3(BJ)'s values are less sure, since the program warned of the adsorbed complex (dispersion reference change)."], "states": {"about": "All of these are r²SCAN+rVV10's, unless a key names another method. An atom's number is its place in the cell, and a bonded neighbour is any atom within about 1.3 times the sum of the covalent radii, which at a saddle can be a mere contact. Energies count from the surface before the step, with any arriving gas far away. An imaginary wavenumber is from DFT's curvature along a direction that the optimiser's model gave, so its size is a lower limit. Atoms' moments are Hirshfeld's. A slab's gap and edges are those of the whole thin slab at its k-points, surface states and underside included, so they aren't the material's own. Where a molecule has no bound empty level, its LUMO is a state of its box. The dipole is the whole cell's, and is positive where its positive end is on top.", "in_order": [{"state": "the surface before the step", "is": "a minimum", "lengths_Å": {"O107–Hf97": 1.97}, "bonded_neighbours_Å": {"Hf97": "O107 1.97, O73 1.99, O94 2.11, O76 2.24, O100 2.26, O103 2.26", "O107": "Hf83 1.97, Hf97 1.97"}, "bader_charges_e": {"Hf97": 2.69, "O107": -1.25}, "gap_eV": {"r²SCAN+rVV10": 4.56, "HSE06-D3(BJ)": 5.67}, "band_edges_from_the_vacuum_eV": {"r²SCAN+rVV10": {"highest_filled": -6.86, "lowest_empty": -2.3}, "HSE06-D3(BJ)": {"highest_filled": -7.54, "lowest_empty": -1.87}}, "dipole_e_Å": 0.0}, {"state": "the arriving gas", "is": "a molecule of MoCl₅", "lengths_Å": {"Mo109–Cl111": 2.31}, "bonded_neighbours_Å": {"Mo109": "Cl114 2.22, Cl113 2.23, Cl110 2.24, Cl112 2.31, Cl111 2.31", "Cl111": "Mo109 2.31"}, "bader_charges_e": {"Mo109": 2.08, "Cl111": -0.46}, "moments_muB": {"molecule": 1.0, "Mo109": 0.79}, "homo_lumo_gap_eV": {"r²SCAN+rVV10": 0.49, "HSE06-D3(BJ)": 1.65}}, {"state": "the adsorbed complex", "is": "a minimum off the path, the lowest that was found with the gas whole, which may lie at another site", "energy_eV": -3.59, "lengths_Å": {"Mo109–Cl111": 2.5, "Mo109–O107": 1.8, "Cl111–Hf93": 2.64}, "bonded_neighbours_Å": {"Hf93": "O72 2.08, O105 2.09, O86 2.11, O96 2.16, O100 2.21, O81 2.25, Cl111 2.64", "O107": "Mo109 1.80, Hf83 2.18, Hf97 2.31", "Mo109": "O107 1.80, Cl114 2.27, Cl112 2.30, Cl110 2.37, Cl111 2.50, Cl113 2.55", "Cl111": "Mo109 2.50, Hf93 2.64"}, "bader_charges_e": {"Hf93": 2.71, "O107": -1.09, "Mo109": 2.24, "Cl111": -0.61, "sum over the atoms from the gas": -0.43}, "moments_muB": {"cell": 1.0, "Mo109": 0.82, "Cl112": 0.11}, "gap_eV": {"r²SCAN+rVV10": 1.2, "HSE06-D3(BJ)": 2.4}, "dipole_e_Å": -0.52, "other_bonds_since_the_reactants": "Hf93–Cl111 and Hf97–Cl113 formed"}, {"state": "the path's start", "is": "a minimum", "energy_eV": -3.52, "lengths_Å": {"Mo109–O107": 1.8, "Cl111–Hf97": 2.58, "Mo109–Cl111": 2.58, "O107–Hf97": 2.4}, "other_bonds_since_the_reactants": "Hf89–Cl113 formed"}, {"state": "the saddle", "is": "a saddle", "energy_eV": -3.28, "lengths_Å": {"Mo109–O107": 1.76, "Cl111–Hf97": 2.45, "Mo109–Cl111": 3.31, "O107–Hf97": 2.53}, "angles_deg": {"Cl111–Mo109–O107": 61, "Hf97–O107–Mo109": 136, "Mo109–Cl111–Hf97": 86, "O107–Hf97–Cl111": 71}, "imaginary_wavenumber_per_cm": 70, "bonded_neighbours_Å": {"Hf97": "O94 2.05, O76 2.10, O73 2.12, O103 2.16, O100 2.27, O107 2.53, Cl111 2.45", "O107": "Mo109 1.76, Hf83 2.22, Hf97 2.53", "Mo109": "O107 1.76, Cl114 2.24, Cl110 2.30, Cl112 2.32, Cl113 2.49", "Cl111": "Hf97 2.45"}, "bader_charges_e": {"Hf97": 2.69, "O107": -1.03, "Mo109": 2.23, "Cl111": -0.68, "sum over the atoms from the gas": -0.45}, "moments_muB": {"cell": 1.0, "Mo109": 0.81}, "gap_eV": {"r²SCAN+rVV10": 1.33, "HSE06-D3(BJ)": 2.54}, "dipole_e_Å": -0.48, "other_bonds_since_the_reactants": "Hf89–Cl113 and Hf92–Cl112 formed"}, {"state": "the path's end", "is": "a minimum", "energy_eV": -3.83, "lengths_Å": {"Mo109–O107": 1.75, "Cl111–Hf97": 2.4, "Mo109–Cl111": 4.08, "O107–Hf97": 2.87}, "bonded_neighbours_Å": {"Hf97": "O94 2.04, O76 2.08, O73 2.13, O103 2.14, O100 2.28, Cl111 2.40", "O107": "Mo109 1.75, Hf83 2.22", "Mo109": "O107 1.75, O104 2.11, Cl114 2.25, Cl110 2.40, Cl112 2.43, Cl113 2.54", "Cl111": "Hf97 2.40"}, "bader_charges_e": {"Hf97": 2.67, "O107": -0.96, "Mo109": 2.27, "Cl111": -0.65, "sum over the atoms from the gas": -0.57}, "moments_muB": {"cell": 1.0, "Mo109": 0.8, "Cl114": 0.11}, "gap_eV": {"r²SCAN+rVV10": 1.29, "HSE06-D3(BJ)": 2.52}, "dipole_e_Å": -0.66, "other_bonds_since_the_reactants": "Hf89–Cl113, Hf92–Cl112, Hf98–Cl110 and O104–Mo109 formed"}]}, "structures": {"about": "Positions in Å of the reacting groups and the atoms that hold them, with the vacuum along +z. The slab is periodic in its plane, so two bonded atoms may be printed a cell apart. The minima and saddles are r²SCAN+rVV10's.", "the path's start": "O73 0.38 9.90 12.39; O76 -2.35 10.92 12.64; Hf83 2.19 9.02 13.15; Hf89 2.65 13.01 13.43; Hf92 5.14 10.57 13.65; O94 0.65 12.41 13.54; Hf97 -0.66 10.89 13.89; Hf98 5.10 7.11 13.89; O100 -1.71 8.92 14.18; O103 -1.71 12.75 14.27; O104 3.95 8.94 14.20; O107 1.40 10.16 14.88; Mo109 1.83 10.47 16.60; Cl110 1.64 8.27 17.20; Cl111 -0.72 10.87 16.46; Cl112 4.14 10.41 16.72; Cl113 2.19 12.93 16.01; Cl114 1.46 11.26 18.70", "the saddle": "O73 0.40 9.91 12.41; O76 -2.36 10.92 12.65; Hf83 2.19 9.02 13.13; Hf89 2.65 13.01 13.42; Hf92 5.15 10.58 13.65; O94 0.66 12.40 13.62; Hf97 -0.70 10.90 13.93; Hf98 5.10 7.10 13.90; O100 -1.71 8.88 14.13; O103 -1.72 12.78 14.25; O104 3.93 8.96 14.22; O107 1.48 10.08 14.94; Mo109 2.34 10.31 16.45; Cl110 2.45 8.06 16.96; Cl111 -0.94 10.80 16.37; Cl112 4.64 10.55 16.58; Cl113 2.33 12.77 16.06; Cl114 1.67 10.81 18.53", "the path's end": "O73 0.40 9.91 12.43; O76 -2.37 10.91 12.65; Hf83 2.15 9.02 13.09; Hf89 2.65 12.98 13.44; Hf92 5.20 10.65 13.64; O94 0.67 12.37 13.65; Hf97 -0.74 10.91 13.93; Hf98 5.12 7.07 13.99; O100 -1.73 8.86 14.10; O103 -1.72 12.79 14.23; O104 3.89 9.12 14.30; O107 1.55 9.65 15.13; Mo109 3.00 9.73 16.11; Cl110 3.53 7.41 16.43; Cl111 -0.94 10.77 16.32; Cl112 5.30 10.48 16.37; Cl113 2.58 12.23 15.99; Cl114 2.45 9.91 18.29"}, "run_times": ["search for the step's paths with the learned potential PET-MAD and D3(BJ) (114 atoms): 6,809 s on 16 vCPUs (AMD EPYC).", "first guesses at the step's saddles with the learned potential PET-MAD and D3(BJ) (114 atoms): 274 s on 16 vCPUs (Intel Xeon).", "searches for saddles and their ends with a learned potential, and not DFT, 3 runs (114 atoms): 18 to 246 s each on one shared H100.", "turning groups about their bonds, with no energies: 2 s on 4 vCPUs (Intel Xeon).", "relaxations with a learned potential, and not DFT, 2 runs (114 atoms): 27 to 39 s each on one shared H100.", "checks of the proposed structures with the learned potential PET-MAD and D3(BJ), 2 runs (114 atoms): 45 to 428 s each on 8 vCPUs (AMD EPYC).", "r²SCAN+rVV10 relaxation in our DFT code, with the learned potential PET-MAD choosing the steps, 8 runs (108 to 114 atoms): 39 to 494 s each on 16 vCPUs (AMD EPYC).", "r²SCAN+rVV10 single point in our DFT code, with a search for lower electronic states, 11 runs (108 to 114 atoms): 92 to 386 s each on 16 vCPUs (AMD EPYC, Intel Xeon).", "r²SCAN+rVV10 relaxation of a molecule in our DFT code, with the learned potential PET-MAD choosing the steps (6 atoms): 64 s on 8 vCPUs (AMD EPYC).", "r²SCAN+rVV10 single point of a molecule in our DFT code, with a search for lower electronic states (6 atoms): 55 s on 8 vCPUs (AMD EPYC).", "r²SCAN+rVV10 search for saddles and their ends in our DFT code, with the learned potential PET-MAD choosing the steps (114 atoms): 3,306 s on 16 vCPUs (AMD EPYC).", "search for the lowest product with the learned potential PET-MAD and D3(BJ) (114 atoms): 496 s on 16 vCPUs (AMD EPYC).", "rev-vdW-DF2 single point of a molecule in our DFT code, with a search for lower electronic states (6 atoms): 36 s on 8 vCPUs (AMD EPYC).", "RPBE single point of a molecule in our DFT code, with a search for lower electronic states (6 atoms): 20 s on 8 vCPUs (AMD EPYC).", "HSE06-D3(BJ) single point of a molecule in our DFT code, with a search for lower electronic states (6 atoms): 11 s on one H200.", "ωB97M-V single point of a molecule in our DFT code, with a search for lower electronic states (6 atoms): 16 s on one H200.", "rev-vdW-DF2 single point in our DFT code, with a search for lower electronic states (108 atoms): 133 s on 16 vCPUs (Intel Xeon).", "RPBE single point in our DFT code, with a search for lower electronic states (108 atoms): 52 s on 16 vCPUs (AMD EPYC).", "HSE06-D3(BJ) single point in our DFT code, with a search for lower electronic states (108 atoms): 16 s on one H200.", "ωB97M-V single point in our DFT code, with a search for lower electronic states (108 atoms): 45 s on one H200.", "rev-vdW-DF2 single points on 3 structures in our DFT code, with a search for lower electronic states (114 atoms): 335 s on 16 vCPUs (AMD EPYC).", "RPBE single points on 3 structures in our DFT code, with a search for lower electronic states (114 atoms): 306 s on 16 vCPUs (AMD EPYC).", "HSE06-D3(BJ) single points on 3 structures in our DFT code, with a search for lower electronic states (114 atoms): 57 s on one H200.", "ωB97M-V single points on 3 structures in our DFT code, with a search for lower electronic states (114 atoms): 142 s on one H200.", "r²SCAN+rVV10 force constants by finite differences in our DFT code, 4 runs (108 to 114 atoms): 850 to 1,873 s each on 16 vCPUs (AMD EPYC).", "r²SCAN+rVV10 force constants by finite differences in our DFT code (6 atoms): 419 s on 8 vCPUs (AMD EPYC)."]}